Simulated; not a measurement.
{"formula": "Cs3AcPu2Te6", "space_group": "C2/m", "property": "orbital make-up of the electronic states", "method": {"name": "r²SCAN+rVV10, with Löwdin's projections of the states", "program": "our DFT code", "known_error": "In our tests on 61 crystals, our DFT code and VASP agreed within 0.05 eV on a centre and 1 point on a share nine times in ten, but another choice of orbitals often changes a share by 10 to 60% of itself, and typically moves a centre by 0.1 eV, or by 0.3 for an early metal's d and 0.7 for a metal's p."}, "notes": ["Our DFT code projects the states on free atoms' orbitals, made orthogonal by Löwdin's method, and our own script averages over energy, so counts and shares are approximate.", "A shell's centre is the mean energy of the middle 80% of its filled states, over all its element's atoms, and its marks are the means around their 10% and 90% points. Its count includes its share of the bonds, so a formally empty shell has one too.", "Energies are from the valence-band top, and states are counted down to −12 eV, or −17 for Cs 5p, Ac 6d, Pu 6d, Te 5s and Te 5p. A shell may have gaps between its marks, so its centre is a mean and needn't be a level. Weight in a distant band can pull a mark far out, and the centre too.", "In reality the 5f states of Pu are much changed by spin–orbit coupling and by correlation, which are left out, so their figures are only a rough guide.", "The shares of the highest filled and the lowest empty state are means over any states that are degenerate with them. Those within 0.3 eV can differ, since a flatter band nearby can outweigh that state.", "The rest of the states lies in shells that aren't named, such as most elements' outer s, or in no orbital, as between the atoms. Most metals' empty p shells aren't projected on, so their neighbours' counts and shares take in part of that weight.", "The empty d shell of Cs isn't projected on, so the other atoms' shares take in part of that weight.", "The d shells of Ac and Pu are wide enough to take in part of the neighbours' states, so their weight in the filled states can be too high.", "The f shell of Ac is empty in the free atom, so its count is mixed in from other states, and its weight in the filled states depends much on the projection.", "These states are calculated without spin–orbit coupling, which would split Cs 5p and Te 5p.", "The remaining notes are on the crystal's structure and ground state.", "A partly filled 5f shell has several states in r²SCAN, and a calculation can end in one that is up to 0.1 eV per atom above the lowest, with another gap and another ranking of the magnetic orders.", "With moments on an open 5f shell, the gap in r²SCAN+rVV10 was typically one to two thirds of HSE06's in our tests, both without spin–orbit coupling, which may narrow them.", "With spin–orbit coupling a gap in r²SCAN+rVV10 is usually too narrow, so it needn't be nearer the real one than the gap without.", "r²SCAN+rVV10 can choose the wrong magnetic order, or give one to a crystal that really has none."], "caution": "The crystal's structure or ground state is in some doubt; see the notes after the results.", "values": {"filled_shells": {"Cs 5p": {"electrons_per_atom": 6.0, "centre_eV": -8.66, "lower_mark_eV": -9.0, "upper_mark_eV": -8.5}, "Ac 6d": {"electrons_per_atom": 1.8, "centre_eV": null, "lower_mark_eV": null, "upper_mark_eV": -1.1}, "Ac 5f": {"electrons_per_atom": 0.4, "centre_eV": -2.45, "lower_mark_eV": -9.9, "upper_mark_eV": -0.5}, "Pu 6d": {"electrons_per_atom": 2.0, "centre_eV": null, "lower_mark_eV": null, "upper_mark_eV": -1.2}, "Pu 5f": {"electrons_per_atom": 5.3, "centre_eV": -0.57, "lower_mark_eV": -1.5, "upper_mark_eV": 0.0}, "Te 5s": {"electrons_per_atom": 1.7, "centre_eV": -10.09, "lower_mark_eV": -10.4, "upper_mark_eV": -9.1}, "Te 5p": {"electrons_per_atom": 4.7, "centre_eV": -1.57, "lower_mark_eV": -2.6, "upper_mark_eV": -0.7}}, "shares_within_0.3_eV_of_the_valence_band_top_percent": {"Pu 5f": 82, "Te 5p": 15, "Ac 6d": 1, "Pu 6d": 1, "the rest": 1}, "shares_within_0.3_eV_of_the_conduction_band_bottom_percent": {"Pu 5f": 87, "Te 5p": 8, "Ac 6d": 1, "Pu 6d": 1, "the rest": 2}, "shares_of_the_highest_filled_state_percent": {"Pu 5f": 89, "Te 5p": 10, "the rest": 1}, "shares_of_the_lowest_empty_state_percent": {"Pu 5f": 91, "Te 5p": 4, "Ac 6d": 3, "Pu 6d": 1, "Te 5s": 1, "the rest": 1}}, "structure": {"cell": {"a": 8.161, "b": 14.126, "c": 9.241, "beta": 107.06}, "sites": [["Cs", "2a", 0, 0, 0], ["Cs", "4g", 0, 0.3376, 0], ["Ac", "2d", 0, 0.5, 0.5], ["Pu", "4h", 0, 0.1671, 0.5], ["Te", "4i", 0.2182, 0, 0.6954], ["Te", "8j", 0.2394, 0.3266, 0.6975]], "relaxed_in": "r²SCAN+rVV10", "starting_structure": "a calculated one from the Alexandria database"}, "ground_state": {"method": "r²SCAN+rVV10", "program": "our DFT code", "energy_above_hull_meV_per_atom": 4, "magnetic_order": "antiferromagnetic"}, "notes_on_the_results": {"notes": ["Part of Ac 6d lies far down, among the s bands, which pull its lower mark down to −10.1 eV, and can pull its centre too, which comes out at −2.71 eV, so neither is given as a value.", "Part of Pu 6d lies far down, among the s bands, which pull its lower mark down to −10.1 eV, and can pull its centre too, which comes out at −3.08 eV, so neither is given as a value.", "The highest energy at which Cs 5p holds most of the states is −8.31 eV, and the next band begins 5.15 eV above that.", "The remaining notes are on the crystal's structure and ground state.", "The ground state's moments on plutonium are the spins alone, without the orbital moments that spin–orbit coupling brings. The real moments on plutonium, and their order, may be quite different, or they may vanish.", "The ground state's band edges weren't searched for again with spin–orbit coupling, so its gap with that may be too wide."]}, "run_times": {"this_property": ["Our DFT code, r²SCAN+rVV10 single point with density of states (48 atoms, 36 k-points, 175-point k-mesh for the density of states, spin-polarised): 37 min on 32 vCPUs (Intel Xeon)."]}}